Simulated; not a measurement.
{"formula": "LiSrGdS3", "space_group": "C2/m", "property": "refractive index and optical absorption", "method": {"name": "r²SCAN by independent particles, moved to HSE06's gap, without excitons, local fields, phonons or spin–orbit coupling", "program": "dft", "known_error": "We have no test on magnets, and in our tests on 54 other crystals with direct gaps over 1.2 eV, it missed the refractive index measured below the gap by 3% on average."}, "notes": ["In a magnet one shift for all transitions is crude, and those within an ion's own shell, which colour many such crystals, are missing. r²SCAN misplaces the f levels of Gd, so the transitions from or to them are unreliable.", "The onsets share the error of HSE06's gap. In our tests on 150 semiconductors to which it gave 1 to 4 eV, HSE06 missed the measured gap by 0.3 eV on average, and was up to about 1 eV too narrow in ionic ones.", "Coordinates of k are in the reciprocal axes of the conventional cell.", "The remaining notes are on the crystal's structure and ground state.", "The gap in r²SCAN is typically 20 to 30% too narrow, by our tests.", "r²SCAN can choose the wrong magnetic order, or give one to a crystal that really has none."], "structure": {"cell": {"a": 17.068, "b": 3.995, "c": 8.344, "beta": 104.28}, "sites": [["Li", "4i", -0.0003, 0, 0.7006], ["Sr", "4i", 0.3667, 0, 0.9348], ["Gd", "4i", 0.3344, 0, 0.4103], ["S", "2a", 0, 0, 0], ["S", "2d", 0, 0.5, 0.5], ["S", "4i", 0.1669, 0, 0.3581], ["S", "4i", 0.1751, 0, 0.8175]], "relaxed_in": "r²SCAN", "starting_structure": "a calculated one from the Open Quantum Materials Database"}, "values": {"refractive_index_at_long_wavelengths": 2.26, "electronic_permittivity": 5.12, "refractive_index_at_589_nm": 2.38, "refractive_index_at_589_nm_by_polarisation": {"along c": 2.34, "perpendicular to the bc plane": 2.39, "along b": 2.41}, "birefringence_at_long_wavelengths": 0.055, "birefringence_at_589_nm": 0.068, "abbe_number": null, "onset_of_direct_absorption_at_1_per_μm_eV": 3.01, "onset_above_band_gap_eV": 0.47, "onset_of_direct_absorption_at_10_per_μm_eV": 3.67, "direct_absorption_at_589_nm_per_μm": 0, "efficiency_of_an_ideal_solar_cell_0.5_μm_thick_by_direct_absorption_percent": 3.8}, "ground_state": {"method": "r²SCAN", "program": "dft", "energy_above_hull_meV_per_atom": 0, "magnetic_order": "antiferromagnetic"}, "notes_on_the_results": {"notes": ["Every transition is moved up by 0.54 eV, which makes the least direct gap 2.74 eV, as in HSE06. The band gap in HSE06 is 2.55 eV, and without phonons nothing is absorbed between the two.", "The transition across r²SCAN's least direct gap, at the zone-boundary point k = (1, 0, 0), is weak: its Kane energy 2|p|²/m is 0.04 eV, as a mean over polarisations. The first transition at that point whose mean Kane energy is 1 eV or more lies 0.90 eV higher.", "Some polarisation reaches 1 per μm at 2.95 eV, and at 3.09 eV all of them do, a spread of 0.14 eV. The first polarisation lies nearly perpendicular to the bc plane and the last at 8° from c, 89° apart. In between, the strongest absorption falls back to 1.6 per μm, at 3.08 eV.", "Up to 10 eV, the mean ε₂, smoothed by 0.1 eV, has a peak of 7.5 at 7.5 eV.", "The mean index rises by 0.1013 from 656 to 486 nm, for an Abbe number of 13.6, which doesn't count, since the crystal absorbs at or near those wavelengths.", "Sunlight (AM1.5G) offers 5.6 mA/cm² above the band gap of 2.55 eV, of which a film 500 nm thick on a mirror, with no reflection at its front, absorbs 1.9 by direct transitions. With only the radiative loss of a perfect absorber with that gap, a film's efficiency would be 3.8%."]}, "run_times": {"this_property": ["HSE06 single point with band energies (12 atoms, 36 k-points, bands at 3 k-points, spin-polarised): 33 s on 16 vCPUs (AMD EPYC).", "r²SCAN single point with independent-particle optics (12 atoms, 160 k-points, 80-point k-mesh for the optics, 135 bands, k·p interpolation between the k-points, spin-polarised): 98 s on 16 vCPUs (Intel Xeon).", "r²SCAN single point with independent-particle optics (12 atoms, 160 k-points, 1 k-point for the optics, 55 empty bands, spin-polarised): 3.2 min on 16 vCPUs (Intel Xeon).", "Together these used 86 vCPU-minutes."]}}